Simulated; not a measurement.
{"formula": "Na3P", "space_group": "P6_3/mmc", "property": "phonon spectrum", "method": {"name": "harmonic phonons by finite displacements in r²SCAN", "program": "Our DFT code for the forces and phonopy 4.13 for the interpolation, with our own scripts for the force constants and sums", "known_error": "In our tests of r²SCAN, 11 of 136 crystals with a measured structure had an imaginary mode, and in 7 crystals whose lowest mode was at 20i to 73i cm⁻¹, VASP's lay within 9 cm⁻¹ of it."}, "notes": ["The LO–TO splitting is from Born charges and ε∞ found by perturbation theory in our DFT code with r²SCAN.", "The optical frequencies at Γ are without the shift of the longitudinal modes.", "The zone's boundary is listed only where a wave doubles the cell.", "A negative frequency is an imaginary one."], "caution": "Some of these results are doubtful; see the notes after them.", "structure": {"cell": {"a": 4.928, "c": 8.775}, "sites": [["Na", "2b", 0, 0, 0.25], ["Na", "4f", "1/3", "2/3", 0.5804], ["P", "2c", "1/3", "2/3", 0.25]], "relaxed_in": "r²SCAN", "starting_structure": "a measured one from the Crystallography Open Database"}, "values": {"has_imaginary_modes": true, "most_imaginary_frequency_cm-1": -26, "most_imaginary_at": "K", "highest_frequency_cm-1": 275, "optical_frequencies_at_gamma_cm-1": [89, 89, 94, 94, 110, 117, 147, 147, 147, 152, 152, 163, 163, 202, 213, 222, 226, 236, 236, 241, 241], "highest_longitudinal_frequency_at_gamma_cm-1": 275, "frequencies_at_zone_boundary_cm-1": {"M": [41, 46, 64, 79, 94, 99, 109, 111, 132, 142, 155, 163, 171, 183, 188, 201, 205, 207, 214, 217, 225, 236, 238, 251], "A": [49, 49, 49, 49, 94, 94, 126, 126, 126, 126, 144, 144, 160, 160, 160, 160, 181, 181, 238, 238, 238, 238, 262, 262], "L": [56, 56, 70, 70, 107, 107, 114, 114, 129, 129, 170, 170, 174, 174, 176, 176, 189, 189, 226, 226, 237, 237, 248, 248]}, "dispersion_cm-1": {"(ζ, 0, 0)": {"ζ = 0": [0, 0, 0, 89, 89, 94, 94, 110, 117, 147, 147, 152, 152, 163, 163, 178, 202, 213, 222, 226, 236, 241, 241, 275], "ζ = 1/8*": [28, 30, 55, 75, 92, 92, 105, 109, 119, 143, 150, 153, 154, 157, 166, 182, 202, 214, 220, 220, 236, 240, 244, 272], "ζ = 1/4*": [40, 54, 60, 86, 93, 93, 103, 120, 121, 137, 152, 154, 158, 171, 172, 186, 201, 209, 215, 217, 237, 239, 247, 264], "ζ = 3/8*": [30, 63, 64, 81, 86, 95, 114, 115, 134, 135, 155, 162, 168, 180, 183, 195, 201, 205, 209, 217, 237, 238, 240, 255], "ζ = 1/2": [41, 46, 64, 79, 94, 99, 109, 111, 132, 142, 155, 163, 171, 183, 188, 201, 205, 207, 214, 217, 225, 236, 238, 251]}, "(ζ, ζ, 0)": {"ζ = 0": [0, 0, 0, 89, 89, 94, 94, 110, 117, 147, 147, 152, 152, 163, 163, 178, 202, 213, 222, 226, 236, 241, 241, 275], "ζ = 1/6*": [50, 54, 67, 67, 102, 104, 110, 114, 125, 133, 150, 155, 160, 171, 176, 192, 201, 207, 213, 213, 238, 241, 247, 260], "ζ = 1/4*": [21, 57, 72, 88, 99, 101, 104, 121, 137, 151, 153, 155, 158, 189, 189, 196, 201, 206, 206, 209, 234, 237, 245, 249], "ζ = 1/3": [-26, 73, 73, 78, 92, 101, 101, 130, 151, 151, 152, 152, 161, 193, 197, 201, 201, 206, 206, 214, 228, 228, 247, 247], "ζ = 1/2": [41, 46, 64, 79, 94, 99, 109, 111, 132, 142, 155, 163, 171, 183, 188, 201, 205, 207, 214, 217, 225, 236, 238, 251]}, "(0, 0, ζ)": {"ζ = 0": [0, 0, 0, 89, 89, 94, 94, 110, 121, 147, 147, 147, 152, 152, 163, 163, 213, 222, 226, 236, 236, 241, 241, 260], "ζ = 1/8*": [12, 12, 29, 82, 82, 102, 102, 110, 122, 144, 144, 149, 154, 154, 163, 163, 207, 210, 236, 236, 239, 240, 240, 261], "ζ = 1/4*": [25, 25, 55, 71, 71, 108, 110, 110, 125, 139, 139, 154, 157, 157, 162, 162, 189, 202, 237, 237, 240, 240, 250, 263], "ζ = 3/8*": [37, 37, 60, 60, 78, 103, 119, 119, 132, 133, 133, 157, 159, 159, 162, 162, 176, 192, 237, 237, 239, 239, 258, 264], "ζ = 1/2": [49, 49, 49, 49, 94, 94, 126, 126, 126, 126, 144, 144, 160, 160, 160, 160, 181, 181, 238, 238, 238, 238, 262, 262]}}, "density_of_states": {"bin_width_cm-1": 20, "percent_of_modes": [0, 2, 6, 7, 7, 12, 6, 10, 12, 10, 9, 10, 8, 2], "percent_imaginary": 0.1}, "mean_frequency_cm-1": null, "zero_point_energy_meV_per_atom": null, "vibrational_entropy_J_per_K_mol_atoms": null, "isochoric_heat_capacity_J_per_K_mol_atoms": null}, "ground_state": {"method": "r²SCAN", "program": "our DFT code", "energy_above_hull_meV_per_atom": 0, "magnetic_order": "none"}, "notes_on_the_results": {"notes": ["The force constants are from frozen waves at 4 distinct wavevectors, on a superlattice that is at least 9 Å across. One more wave was calculated, where the interpolation was imaginary.", "There are imaginary modes at 1 of the 5 wavevectors that were calculated. The lowest calculated mode is 26i cm⁻¹ at K. It has 100% of its kinetic energy on Na. Na moves furthest. So the crystal would distort at 0 K, unless zero-point motion prevents it. Heat can make such a structure stable, which harmonic phonons can't show.", "The sums over the modes don't count as values, since they need every mode to be real. With every imaginary mode, which is 0.1% of all, taken as a real one of the same size, the sums over the zone give a mean frequency of 157 cm⁻¹, a zero-point energy of 29.1 meV per atom, and at 298 K an entropy of 35.2 and a heat capacity of 23.6 J/(K·mol of atoms).", "The dispersion's lines are in the reciprocal axes of the conventional cell, and run from Γ up to the wave that doubles the primitive cell. A point with * is interpolated, which is least sure for the lowest branches, and can make a real mode imaginary. At ζ = 0 the longitudinal modes have their shift for that direction. On a superlattice under 10 Å across, a low mode with * can be off by half or more, as one was in our test of HfVGe. A mode with * that lies below the lowest calculated one may be the interpolation's own error. Here the interpolation may well make the lowest modes too soft.", "The remaining notes are on the crystal's structure and ground state.", "At its size, the gap in r²SCAN is typically 20 to 40% too narrow, by our tests, and can be under half the real one."]}, "run_times": {"this_property": ["Our DFT code, r²SCAN single point, 2 runs (8 atoms): 13 s (600 k-points) and 14 s (375 k-points) on 4 vCPUs (AMD EPYC).", "Our DFT code, r²SCAN single point, 20 runs: from 16 s (8 atoms, 600 k-points) to 34 s (16 atoms, 300 k-points) on 16 vCPUs, summing to 8.5 min.", "Our DFT code, r²SCAN DFPT permittivity and Born charges with their ground state (8 atoms, 196 k-points, 405-point k-mesh for the density and further k-points of its own for the field's response): 22 s on 16 vCPUs (AMD EPYC).", "phonopy, phonon spectrum and thermal properties from given force constants (8 atoms): 2 s on 4 vCPUs (Intel Xeon).", "phonopy, phonon density of states from given force constants (8 atoms): 1 s on 4 vCPUs (Intel Xeon).", "phonopy, phonon dispersion from given force constants (8 atoms): 1 s on 4 vCPUs (Intel Xeon).", "Together these used 2.4 vCPU-hours."]}}